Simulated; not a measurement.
{"formula": "CsTmCdTe3", "space_group": "Cmcm", "property": "relaxed structure and ground state", "method": {"name": "LAK", "program": "VASP 6.6.1", "in_general": "The crystal is relaxed with density functional theory in VASP, a plane-wave PAW code, using LAK, a meta-GGA functional, with spin. DFT starts from a learned potential's guess (PET-MAD or PET-OMat) where that lies near the starting structure, and from the starting structure too where the guess goes far. A few collinear magnetic orders are tried wherever a moment survives, and the relaxation keeps the starting symmetry unless such an order lowers it. All this is at 0 K, for perfectly ordered crystals, without zero-point energy, spin–orbit coupling, a Hubbard U or long-range dispersion forces. VASP gives the energies, forces and stresses, and our own optimiser moves the atoms and the cell, with the stress corrected for the finite cutoff.", "caveats": ["Tm's empty 4f level may really lie below the conduction band, and narrow the gap.", "Holding 4f in the core can leave false steps in formation energy against La and Lu, which keep it in the valence. We haven't measured them in LAK. A frozen 4f shell overstates the lanthanides' contraction. In our r²SCAN tests against measured cells, insulators' volumes were typically 2% too large with Pr or Nd and 1 to 2% too small with Dy to Tm, against 0.5% too large with Y, La or Lu.", "Spin–orbit coupling, which is left out, may narrow this gap. In our tests on 257 tellurides, pooled over methods from PBE and r²SCAN to hybrids and G₀W₀, it took 0.2 eV off the gap in the median, and up to 0.6.", "Our PAW files hold the 4f electrons of Tm in the core, as those of a trivalent ion, so its 4f moments and levels are left out unless a method treats that shell by name."]}, "notes": ["Tm is calculated as trivalent, with its 4f electrons held in the core, so their moment and levels are left out.", "Holding 4f in the core can leave false steps in formation energy against La and Lu, which keep it in the valence. We haven't measured them in LAK. A frozen 4f shell overstates the lanthanides' contraction. In our r²SCAN tests against measured cells, insulators' volumes were typically 2% too large with Pr or Nd and 1 to 2% too small with Dy to Tm, against 0.5% too large with Y, La or Lu. Tm's empty 4f level may really lie below the conduction band, and narrow the gap."], "structure": {"cell": {"a": 4.573, "b": 17.178, "c": 11.978}, "sites": [["Cs", "4c", 0, 0.252, 0.25], ["Tm", "4a", 0, 0, 0], ["Cd", "4c", 0, 0.541, 0.25], ["Te", "4c", 0, 0.9371, 0.25], ["Te", "8f", 0, 0.379, 0.5435]], "relaxed_in": "LAK", "starting_structure": "a measured one from the Crystallography Open Database", "before_relaxation": {"space_group": "Cmcm", "cell": {"a": 4.457, "b": 16.824, "c": 11.696}, "sites": [["Cs", "4c", 0, 0.2519, 0.25], ["Tm", "4a", 0, 0, 0], ["Cd", "4c", 0, 0.5409, 0.25], ["Te", "4c", 0, 0.9363, 0.25], ["Te", "8f", 0, 0.3774, 0.5439]]}}, "values": {"volume_Å3_per_atom": 39.21, "density_g_per_cm3": 5.63, "formation_energy_eV_per_atom": -1.201, "band_gap_eV": 2.05, "least_direct_gap_eV": 2.08, "magnetic_order_without_4f_moments": "none"}, "measured": ["Measured at an unlisted temperature: a = 4.457 Å, b = 16.824 Å and c = 11.696 Å (Liu et al., Inorganic Chemistry, 2008; COD 4304180). The relaxed volume is 7.3% larger. In the measured cell, the relaxed fractional coordinates put every atom within 0.03 Å of its measured place."], "notes_on_the_results": {"notes": ["Relaxed CsTmCdTe₃: space group Cmcm, 12 atoms in the primitive cell, 39.21 Å³ per atom, 5.63 g/cm³", "Neighbours: Cs has 8 Te (2 at 3.92, 4 at 4.05 and 2 at 4.14 Å). Tm has 6 Te (4 at 3.13 and 2 at 3.18 Å) [TmTe₆ octahedron, angles 86 to 94°]. Cd has 4 Te (2 at 2.83 and 2 at 2.90 Å) [CdTe₄ tetrahedron, angles 104 to 122°]. Te1 has 2 Cd at 2.90 Å, 2 Tm at 3.18 Å and 2 Cs at 3.92 Å. Te2 has 1 Cd at 2.83 Å, 2 Tm at 3.13 Å and 3 Cs (2 at 4.05 and 1 at 4.14 Å). The shortest Tm–Cd distance is 3.83 Å.", "Formation energy: −1.201 eV per atom, from bcc Cs (space group Im-3m), hcp Tm (space group P6_3/mmc, with weak ferromagnetic 5d moments in LAK), hcp Cd (space group P6_3/mmc) and trigonal Te (space group P3_121).", "Magnetism: no moments survive from a start with parallel spins. Tm's 4f moment is left out, since its 4f electrons are held in the core.", "Band gap (LAK): 2.05 eV, indirect, from Γ to the zone-boundary point k = (0, 1, 0). The least direct gap is 2.08 eV, at Γ. Spin–orbit coupling, which is left out, may narrow this gap. In our tests on 257 tellurides, pooled over methods from PBE and r²SCAN to hybrids and G₀W₀, it took 0.2 eV off the gap in the median, and up to 0.6. Here k is in the reciprocal axes of the conventional cell."]}, "run_times": {"this_calculation": ["VASP, LAK single point (12 atoms, 12 k-points, spin-polarised, light settings): 3.8 min on 4 vCPUs (Intel Xeon).", "The learned potential PET-OMat, finite-difference Hessian to precondition DFT's relaxation, 2 runs (12 atoms): 13 s each on 4 vCPUs (AMD EPYC).", "VASP, LAK relaxation (12 atoms, 12 k-points, 5 steps): 8.7 min on 4 vCPUs (Intel Xeon).", "VASP, LAK relaxation (12 atoms, 81 k-points, 3 steps): 5.0 min on 16 vCPUs (AMD EPYC).", "VASP, LAK single point with band energies (12 atoms, 24 k-points, bands at 57 k-points): 5.2 min on 16 vCPUs (Intel Xeon).", "Together these used 3.6 vCPU-hours."]}}